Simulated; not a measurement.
{"formula": "VSiAs", "space_group": "P4/nmm", "property": "Bader charges", "method": {"name": "r²SCAN, with Bader's analysis of the density", "program": "our DFT code", "known_error": "In our tests on over 100 crystals, our DFT code's and VASP's mean charges of an element differed by 0.01 e in the median, and by about 0.3 e at most, in perchlorates, where our DFT code's match a calculation with all the electrons."}, "notes": ["A Bader charge is not an oxidation state: in a salt it's usually smaller, and in an alloy it also counts how the atoms share the space.", "Our own script averages the atoms' charges, and gives any maximum of the density on a bond between two like atoms of a non-metal or metalloid to those atoms.", "Electrons between the atoms, as in an electride, count as an atom's unless the density has a maximum there."], "values": {"mean_charges_e": {"V": 1.03, "Si": -0.37, "As": -0.67}, "mean_basin_volumes_Å3": {"V": 9.8, "Si": 14.3, "As": 18.6}}, "structure": {"origin_choice": 2, "cell": {"a": 3.389, "c": 7.442}, "sites": [["V", "2c", 0.25, 0.25, 0.2529], ["Si", "2a", 0.75, 0.25, 0], ["As", "2c", 0.25, 0.25, 0.6149]], "relaxed_in": "r²SCAN", "starting_structure": "a calculated one, made by putting other elements into a structure from the Materials Project or the Crystallography Open Database and relaxing it with the learned potential PET-OMat"}, "ground_state": {"method": "r²SCAN", "program": "our DFT code", "energy_above_hull_meV_per_atom": 16, "magnetic_order": "none"}, "run_times": {"this_property": ["Our DFT code, r²SCAN single point with Bader charges (6 atoms, 1,024 k-points): 17 s on 4 vCPUs (AMD EPYC)."]}}